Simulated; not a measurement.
{"formula": "Pb4ZrTi3O12", "space_group": "I4mm", "property": "effective masses", "method": {"name": "r²SCAN without spin–orbit coupling or phonons, as the bare bands' conductivity masses, averaged over each edge's carriers at 300 K", "program": "The DFT code and BoltzTraP2 26.3.1", "known_error": "In our tests against HSE06 with spin–orbit coupling, r²SCAN's mean masses were 8% off for the electrons of 12 semiconductors and 13% off for the holes of nine, which were mostly too light."}, "notes": ["A carrier's mass is the harmonic mean over directions.", "The distance to the next band is the least at one k-point, among the states within 0.1 eV of the edge.", "Spin–orbit coupling on its heavy atoms can change the masses markedly.", "Values are capped at 50 mₑ. A heavier mass is only rough, and the interpolation's noise can make it far too light.", "The calculated cell is nearly 4 copies of a smaller one. That folds the bands, so the next band can be the same one, brought from another wavevector.", "The remaining notes are on the crystal's structure and ground state.", "The gap in r²SCAN is typically 20 to 30% too narrow, by our tests."], "structure": {"cell": {"a": 7.869, "c": 8.669}, "sites": [["Pb", "8c", 0.241, 0.241, 0], ["Zr", "2a", 0, 0, 0.2853], ["Ti", "2a", 0, 0, 0.7703], ["Ti", "4b", 0, 0.5, 0.2744], ["O", "2a", 0, 0, 0.0594], ["O", "2a", 0, 0, 0.5675], ["O", "4b", 0, 0.5, 0.0734], ["O", "8d", 0.2482, 0, 0.8185], ["O", "8d", 0.2601, 0, 0.3261]], "relaxed_in": "r²SCAN", "starting_structure": "an ordered model of a disordered alloy, made by putting other elements into a structure from the Materials Project or the Crystallography Open Database and relaxing it with the learned potential PET-OMat"}, "values": {"electron_mass_mₑ": 1.1, "electron_masses_by_direction_mₑ": {"in the ab plane": 0.72, "along c": "over 50"}, "electron_density_of_states_mass_mₑ": 3.5, "effective_density_of_conduction_states_at_300_K_per_cm3": 1.7e+20, "distance_to_the_next_conduction_band_eV": 0.54, "hole_mass_mₑ": 0.59, "hole_masses_by_direction_mₑ": {"in the ab plane": 0.47, "along c": 1.1}, "hole_density_of_states_mass_mₑ": 1.0, "effective_density_of_valence_states_at_300_K_per_cm3": 2.6e+19, "distance_to_the_next_valence_band_eV": 0.0}, "ground_state": {"method": "r²SCAN", "program": "dft", "energy_above_hull_meV_per_atom": 17, "magnetic_order": "none"}, "notes_on_the_results": {"notes": ["Electrons: 0.72 mₑ in the ab plane and 2800 along c, with a harmonic mean of 1.08. Their density-of-states mass, with all bands and valleys, is 3.52 mₑ. At the edge's own wavevector, the next band lies 0.54 eV higher. Among the states within 0.1 eV of the edge, that vertical distance is no smaller.", "Two bands meet at the valence top."]}, "run_times": {"this_property": ["r²SCAN single point with band energies, 2 runs (20 atoms, 32 k-points): 10 s (bands at 1 k-point) and 19 s (bands at 27 k-points) on 4 vCPUs (AMD EPYC).", "r²SCAN single point with band energies, 5 runs (20 atoms, 32 k-points): from 19 s (bands at 65 k-points) to 41 s (bands at 320 k-points) on 16 vCPUs, summing to 2.1 min.", "BoltzTraP2, band interpolation and Boltzmann transport (20 atoms, 3 bands, 398 irreducible k-points): 10 s on 4 vCPUs (AMD EPYC).", "Together these used 37 vCPU-minutes."]}}